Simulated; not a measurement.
{"formula": "MgTi3V5O16", "space_group": "P1", "property": "magnetic ground state among collinear orders", "method": {"name": "r²SCAN+U (U = 1.4 eV on Ti and 1 eV on V)", "program": "dft", "known_error": "On oxides and halides with a U in our tests, it told rightly whether a magnet has a net moment or is an antiferromagnet in 158 of 184, missed measured ordered moments by 0.3 μB on average, and gave an order to 10 of 11 that really have none. Its competing phases and elements may have used any of our builds. Put on one zero, their energies agreed within 0.13 meV per atom in nine of ten, but about one magnetic run in fifty ended in another state."}, "notes": ["The moments are spins alone, and a site's is that within a sphere whose radius is about 0.4 of its atom's shortest bond.", "A label such as Ti2 counts that element's sites, in the structure's order.", "In our tests on oxides, the gap in r²SCAN with a U missed measured ones by 0.5 eV on average, and was about as often too wide as too narrow."], "caution": "Some of these results are doubtful; see the notes after them.", "structure": {"cell": {"a": 5.813, "b": 5.831, "c": 9.103, "alpha": 87.28, "beta": 86.78, "gamma": 61.32}, "sites": [["Mg", "1a", 0.002, -0.0009, -0.0014], ["Ti", "1a", 0.0241, 0.0286, 0.6836], ["Ti", "1a", 0.3781, 0.8358, 0.2385], ["Ti", "1a", 0.8442, 0.3388, 0.255], ["V", "1a", 0.035, 0.5224, 0.7454], ["V", "1a", 0.342, 0.3464, 0.2359], ["V", "1a", 0.518, 0.0344, 0.7467], ["V", "1a", 0.5283, 0.5228, 0.9612], ["V", "1a", 0.8347, 0.8321, 0.4594], ["O", "1a", 0.0062, 0.0002, 0.355], ["O", "1a", 0.1468, 0.7058, 0.6006], ["O", "1a", 0.1695, 0.1639, 0.1295], ["O", "1a", 0.208, 0.2092, 0.6268], ["O", "1a", 0.2289, 0.6647, 0.1026], ["O", "1a", 0.3468, 0.8772, 0.842], ["O", "1a", 0.3617, 0.3692, 0.8389], ["O", "1a", 0.5071, 0.5141, 0.3482], ["O", "1a", 0.5228, 0.0039, 0.3443], ["O", "1a", 0.6676, 0.6601, 0.1091], ["O", "1a", 0.674, 0.2218, 0.11], ["O", "1a", 0.7058, 0.1481, 0.6008], ["O", "1a", 0.7135, 0.7173, 0.6147], ["O", "1a", 0.8682, 0.873, 0.8391], ["O", "1a", 0.8679, 0.3514, 0.8413], ["O", "1a", 0.9968, 0.5205, 0.3441]], "relaxed_in": "r²SCAN+U (U = 1.4 eV on Ti and 1 eV on V)", "starting_structure": "a calculated one from the Alexandria database"}, "values": {"magnetic_order": "ferromagnetic", "kind_of_order_is_decided_in_this_method": true, "net_moment_μB_per_formula_unit": 7.0, "magnetisation_T": 0.3, "site_moments_μB": {"Ti2": 0.04, "Ti3": 0.05, "V1": 0.9, "V2": 1.47, "V3": 0.86, "V4": 1.44, "V5": 0.8, "O6": -0.06, "O7": -0.05, "O13": -0.06, "O15": -0.06}, "list_of_orders": [{"order": "parallel spins", "energy_meV_per_magnetic_atom": 0}, {"order": "spins opposed in none of the V1–V3 pairs at 2.88 Å, all of the V2–V4 pairs at 3.00 Å, none of the V1–V5 pairs at 3.04 Å, none of the V2–V5 pairs at 3.57 Å and none at 3.63 Å", "energy_meV_per_magnetic_atom": 1.7}, {"order": "spins opposed in none of the V1–V3 pairs at 2.88 Å, none of the V2–V4 pairs at 3.00 Å, none of the V1–V5 pairs at 3.04 Å, all of the V2–V5 pairs at 3.57 Å and all at 3.63 Å", "energy_meV_per_magnetic_atom": 2.3}, {"order": "spins opposed in all of the V1–V3 pairs at 2.88 Å, none of the V2–V4 pairs at 3.00 Å, none of the V1–V5 pairs at 3.04 Å, none of the V2–V5 pairs at 3.57 Å and all at 3.63 Å", "energy_meV_per_magnetic_atom": 5.7}]}, "ground_state": {"method": "r²SCAN+U", "program": "dft", "energy_above_hull_meV_per_atom": 106}, "notes_on_the_results": {"notes": ["By their coarse meshes of k-points, the list's energies can be several meV off.", "This is the lowest state found from 44 collinear starts. The list's distances and energies, per V, are from rougher runs with fewer k-points, on the structure relaxed from parallel spins. With the two compared states relaxed and with the full k-points, the best other state lies 1.4 meV per V higher. The list leaves out further states, from +2.3 up.", "The electrons with a U may settle in several states, and this is the lowest that a search found in this cell."]}}